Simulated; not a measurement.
{"formula": "PrPS4", "space_group": "I4_1/acd", "property": "phonon spectrum", "method": {"name": "harmonic phonons by finite displacements in r²SCAN", "program": "Our DFT code for the forces and phonopy 4.13 for the interpolation, with our own scripts for the force constants and sums", "known_error": "In our tests of r²SCAN on insulators without moments, the highest optical frequency at Γ, without any longitudinal shift, was typically 1.3% from the measured one (91 crystals) and the entropy at 298 K 1.2% (62), with nine in ten within about 6 and 4%, but one soft polar mode was 30% too low."}, "notes": ["The force constants are from frozen waves at 3 distinct wavevectors, on a superlattice that is at least 15 Å across.", "The LO–TO splitting is from Born charges and ε∞ found by perturbation theory in our DFT code with r²SCAN.", "The sums over the modes are given whether or not the crystal survives to each temperature, and leave out anharmonicity and thermal expansion.", "The sums also lack the part of the 4f electrons that are held in the core.", "An instability between the calculated wavevectors could be missed, as could a weak one to a uniform strain.", "The Debye temperature is that of a Debye spectrum with the same mean frequency, and can lie far from the usual one, which rests on the sound waves.", "The dispersion's lines are in the reciprocal axes of the conventional cell, and run from Γ up to the wave that doubles the primitive cell. A point with * is interpolated, which is least sure for the lowest branches, and can make a real mode imaginary. At ζ = 0 the longitudinal modes have their shift for that direction. Only the lowest and the highest modes are listed, and … stands for the rest.", "Wavevectors q are in the reciprocal axes of the conventional cell.", "Our tests of these vibrations against measurement had no crystal with a partly filled 4f shell in the core.", "The remaining notes are on the crystal's structure and ground state.", "Pr is calculated as trivalent, with its 4f electrons held in the core, so their moment and levels are left out. Its PAW file is pslibrary's, regenerated with an added f projector that was set by agreement with VASP.", "The gap in r²SCAN is usually too narrow, but the 4f levels that are left out, above all Pr's and Tb's, can really lie inside a wide gap, and make the real one narrower still."], "caution": "The crystal's structure or ground state is in some doubt; see the notes after the results.", "values": {"has_imaginary_modes": false, "highest_frequency_cm-1": 591, "optical_frequencies_at_gamma_cm-1": [49, 49, 53, 53, 60, 60, 61, 64, 65, 65, 65, 65, 77, 82, 83, 86, 86, 86, 86, 96, 99, 99, 99, 99, 103, 103, 105, 106, 111, 114, 114, 118, 118, 121, 121, 122, 122, 132, 132, 133, 135, 135, 136, 136, 140, 141, 146, 146, 146, 147, 155, 159, 161, 161, 161, 163, 163, 168, 173, 176, 176, 179, 179, 180, 180, 180, 183, 184, 189, 190, 190, 198, 198, 199, 199, 210, 210, 250, 250, 253, 253, 254, 254, 254, 254, 256, 257, 257, 258, 260, 272, 275, 277, 279, 279, 279, 283, 283, 287, 287, 293, 298, 298, 298, 305, 305, 312, 315, 317, 420, 420, 423, 423, 423, 425, 425, 426, 553, 553, 553, 556, 556, 559, 559, 560, 561, 564, 564, 566, 566, 567, 567, 569, 569, 570, 575, 577, 577, 585, 586, 591], "frequencies_at_zone_boundary_cm-1": {"q = (0, 0, 1)": [31, 31, 43, 43, 50, 50, 58, 58, 64, 64, 68, 68, 69, 69, 78, 78, 82, 82, 84, 84, 93, 93, 93, 93, 94, 94, 97, 97, 103, 103, 106, 106, 110, 110, 113, 113, 115, 115, 126, 126, 132, 132, 132, 132, 140, 140, 140, 140, 147, 147, 150, 150, 159, 159, 161, 161, 162, 162, 164, 164, 172, 172, 174, 174, 176, 176, 180, 180, 180, 180, 188, 188, 188, 188, 198, 198, 200, 200, 210, 210, 247, 247, 253, 253, 256, 256, 257, 257, 257, 257, 261, 261, 268, 268, 271, 271, 274, 274, 283, 283, 285, 285, 293, 293, 297, 297, 306, 306, 310, 310, 315, 315, 421, 421, 422, 422, 423, 423, 425, 425, 553, 553, 555, 555, 557, 557, 559, 559, 561, 561, 567, 567, 570, 570, 572, 572, 573, 573, 577, 577, 586, 586, 588, 588], "q = (1/2, 1/2, 0)": [46, 46, 50, 50, 54, 54, 54, 54, 62, 62, 62, 62, 69, 69, 73, 73, 74, 74, 88, 88, 91, 91, 93, 93, 95, 95, 99, 99, 106, 106, 108, 108, 111, 111, 111, 111, 125, 125, 126, 126, 131, 131, 134, 134, 139, 139, 140, 140, 144, 144, 149, 149, 152, 152, 158, 158, 164, 164, 165, 165, 168, 168, 171, 171, 172, 172, 178, 178, 183, 183, 185, 185, 201, 201, 202, 202, 202, 202, 203, 203, 252, 252, 254, 254, 255, 255, 256, 256, 258, 258, 262, 262, 264, 264, 270, 270, 275, 275, 282, 282, 284, 284, 290, 290, 302, 302, 308, 308, 311, 311, 316, 316, 421, 421, 422, 422, 423, 423, 425, 425, 554, 554, 555, 555, 560, 560, 561, 561, 562, 562, 565, 565, 566, 566, 572, 572, 577, 577, 580, 580, 582, 582, 584, 584]}, "dispersion_cm-1": {"(ζ, 0, 0)": {"ζ = 0": [0, 0, 0, 49, 49, 53, 53, 60, 60, 61, 64, 65, 65, 65, 65, 77, 82, 83, 86, 86, 86, 87, "…", 577, 577, 584, 585, 586, 591], "ζ = 1/2*": [27, 36, 45, 49, 52, 55, 55, 58, 59, 63, 63, 67, 68, 69, 71, 73, "…", 581, 581, 582, 583, 584, 588], "ζ = 1": [31, 31, 43, 43, 50, 50, 58, 58, 64, 64, 68, 68, 69, 69, 78, 78, 82, 82, 84, 84, 93, 93, 93, 93, 94, 94, 97, 97, 103, 103, "…", 572, 572, 573, 573, 577, 577, 586, 586, 588, 588]}, "(ζ, ζ, 0)": {"ζ = 0": [0, 0, 0, 49, 49, 53, 53, 60, 60, 61, 64, 65, 65, 65, 65, 77, 82, 83, 86, 86, 86, 87, "…", 577, 577, 584, 585, 586, 591], "ζ = 1/4*": [24, 27, 42, 51, 51, 55, 56, 57, 58, 59, 64, 65, 67, 67, 68, 68, "…", 580, 583, 583, 584, 589], "ζ = 1/2": [46, 46, 50, 50, 54, 54, 54, 54, 62, 62, 62, 62, 69, 69, 73, 73, 74, 74, 88, 88, 91, 91, 93, 93, 95, 95, 99, 99, 106, 106, "…", 572, 572, 577, 577, 580, 580, 582, 582, 584, 584]}, "(0, 0, ζ)": {"ζ = 0": [0, 0, 0, 49, 49, 53, 53, 60, 60, 61, 64, 65, 65, 65, 65, 78, 82, 83, 86, 86, 86, 86, 96, 99, 99, "…", 577, 577, 585, 586, 589, 591], "ζ = 1/2*": [21, 21, 42, 44, 44, 57, 57, 58, 58, 62, 64, 64, 65, 66, 66, 79, 83, 85, 85, 87, 91, 91, 96, "…", 577, 577, 584, 587, 589, 590], "ζ = 1": [31, 31, 43, 43, 50, 50, 58, 58, 64, 64, 68, 68, 69, 69, 78, 78, 82, 82, 84, 84, 93, 93, 93, 93, 94, 94, 97, 97, 103, 103, "…", 572, 572, 573, 573, 577, 577, 586, 586, 588, 588]}}, "density_of_states": {"bin_width_cm-1": 40, "percent_of_modes": [1, 11, 13, 14, 14, 3, 13, 9, 0, 0, 6, 0, 0, 4, 12]}, "mean_frequency_cm-1": 250, "mean_frequency_by_element_cm-1": {"Pr": 104, "P": 416, "S": 244}, "debye_temperature_of_the_mean_frequency_K": 479, "widest_gap_cm-1": 127, "branch_groups": [{"branches": 80, "range_cm-1": [0, 210], "kinetic_energy_percent": {"S": 63, "Pr": 29}}, {"branches": 32, "range_cm-1": [247, 317], "kinetic_energy_percent": {"S": 90}}, {"branches": 8, "range_cm-1": [419, 426], "kinetic_energy_percent": {"S": 100}}, {"branches": 24, "range_cm-1": [553, 591], "kinetic_energy_percent": {"P": 62, "S": 38}}], "zero_point_energy_meV_per_atom": 46.4, "vibrational_free_energy_meV_per_atom": {"50 K": 46, "100 K": 43, "200 K": 27, "298 K": 2, "600 K": -114, "1000 K": -326}, "vibrational_entropy_J_per_K_mol_atoms": {"50 K": 3.2, "100 K": 9.4, "200 K": 20.3, "298 K": 28.3, "600 K": 44.3, "1000 K": 56.7}, "isochoric_heat_capacity_J_per_K_mol_atoms": {"50 K": 5.9, "100 K": 12.4, "200 K": 18.7, "298 K": 21.5, "600 K": 23.9, "1000 K": 24.6}, "isochoric_specific_heat_at_298_K_J_per_g_K": 0.429, "mean_on_site_force_constant_N_per_m": {"Pr": 112, "P": 390, "S": 151}, "rms_displacement_along_one_axis_at_298_K_Å": {"Pr": 0.101, "P": 0.098, "S": 0.115}, "rms_displacement_along_one_axis_at_0_K_Å": {"Pr": 0.038, "P": 0.048, "S": 0.056}, "rms_displacement_by_axis_at_298_K_Å": {"Pr": {"c": 0.093, "perpendicular to c": 0.105}, "P": {"c": 0.091, "perpendicular to c": 0.102}, "S": {"c": 0.112, "perpendicular to c": 0.117}}}, "structure": {"origin_choice": 2, "cell": {"a": 11.015, "c": 19.542}, "sites": [["Pr", "8a", 0, 0.25, 0.375], ["Pr", "8b", 0, 0.25, 0.125], ["P", "16e", 0.0374, 0, 0.25], ["S", "32g", 0.0671, 0.0017, 0.8362], ["S", "32g", 0.0936, 0.1131, 0.0017]], "relaxed_in": "r²SCAN", "starting_structure": "a measured one from the Crystallography Open Database"}, "ground_state": {"method": "r²SCAN", "program": "our DFT code", "energy_above_hull_meV_per_atom": 0, "magnetic_order_without_4f_moments": "none"}, "notes_on_the_results": {"notes": ["The optical frequencies at Γ are without the shift of the longitudinal modes, which takes none above the highest.", "The zone's boundary is listed only where a wave doubles the cell. The softest mode there has 57% of its kinetic energy on Pr and 37% on S, and moves the atoms mostly perpendicular to c.", "The remaining notes are on the crystal's structure and ground state.", "Learned potentials relaxed some other structures of this formula and put them higher, and DFT didn't calculate them, so one may still be lower."]}, "run_times": {"this_property": ["Our DFT code, r²SCAN single point (48 atoms, 16 k-points): 29 s on 4 vCPUs (AMD EPYC).", "Our DFT code, r²SCAN single point, 49 runs: from 22 s (48 atoms, 16 k-points) to 82 s (96 atoms, 8 k-points) on 16 vCPUs, summing to 41 min.", "Our DFT code, r²SCAN DFPT permittivity and Born charges with their ground state (48 atoms, 16 k-points, 16-point k-mesh for the field's response in a reduced basis): 8.9 min on 16 vCPUs (AMD EPYC).", "phonopy, phonon spectrum and thermal properties from given force constants (48 atoms): 18 s on 4 vCPUs (Intel Xeon).", "phonopy, phonon density of states from given force constants (48 atoms): 3 s on 4 vCPUs (Intel Xeon).", "phonopy, phonon dispersion from given force constants (48 atoms): 3 s on 4 vCPUs (Intel Xeon).", "Together these used 13 vCPU-hours."]}}